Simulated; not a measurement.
{"formula": "Na3SnSiO4(BO3)", "space_group": "P2_1/m", "property": "spin–orbit splittings at the band edges", "method": {"name": "r²SCAN with spin–orbit coupling", "program": "dft", "known_error": "In our tests on 11 semiconductors with no atom heavier than tellurium, r²SCAN's split-off energies were typically 5% under the measured ones (in Carrier and Wei, arXiv:cond-mat/0403409), while its gaps are usually too narrow, and its spin splittings have had only one test against measurement (Sakano et al., arXiv:1205.3005)."}, "notes": ["The bands, and so the gap, were made self-consistent with spin–orbit coupling, with no atom moved.", "The crystal has an inversion, which with time reversal keeps every level twofold, so no band's spins are split.", "The remaining notes are on the crystal's structure and ground state.", "The gap in r²SCAN is typically 20 to 30% too narrow, by our tests."], "structure": {"cell": {"a": 5.281, "b": 6.677, "c": 8.987, "beta": 91.56}, "sites": [["Na", "2e", 0.2337, 0.25, 0.0803], ["Na", "4f", 0.2538, 0.5065, 0.7509], ["Sn", "2e", 0.7831, 0.25, 0.6603], ["Si", "2e", 0.2837, 0.25, 0.4243], ["B", "2e", 0.7214, 0.25, 0.9394], ["O", "2e", 0.1394, 0.25, 0.5811], ["O", "2e", 0.5239, 0.25, 0.8298], ["O", "2e", 0.591, 0.25, 0.4613], ["O", "2e", 0.6814, 0.25, 0.0851], ["O", "2e", 0.9599, 0.25, 0.8746], ["O", "4f", 0.2087, 0.0579, 0.3211]], "relaxed_in": "r²SCAN", "starting_structure": "a calculated one from the Materials Project"}, "values": {"r²SCAN_gap_without_the_coupling_eV": 3.81, "r²SCAN_gap_with_the_coupling_eV": 3.81, "valence_top_at": "Γ", "conduction_bottom_at": "Γ", "valence_spin_splitting_meV": 0, "valence_spin_splitting_coefficient_α_eV_Å": 0, "conduction_spin_splitting_meV": 0, "conduction_spin_splitting_coefficient_α_eV_Å": 0}, "ground_state": {"method": "r²SCAN", "program": "dft", "energy_above_hull_meV_per_atom": 0, "magnetic_order": "none"}, "notes_on_the_results": {"notes": ["Without the coupling, neither edge is a threefold level that lies clear of the other bands, so no split-off energy is given."]}, "run_times": {"this_property": ["r²SCAN+SOC single point with band energies (26 atoms, 36 k-points, with a search for the band edges over many further k-points): 23 s on 16 vCPUs (Intel Xeon)."]}}